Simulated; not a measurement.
{"material": "amorphous Si₀.₈Ca₀.₂O₁.₈ on 4H-SiC", "family": "amorphous insulators on GaN and silicon carbide", "design": {"channel": "4H-SiC", "host": "Si", "guest": "Ca", "share": 0.2, "nitrogen": 0}, "what": "one cell of amorphous Si₀.₈Ca₀.₂O₁.₈", "formula": "Ca8O72Si32", "method": "Quenched from the melt with the learned potential PET-MAD, which also gave the vibrations, and relaxed with its cell in r²SCAN (our DFT code). The gap with vibrations is from one snapshot, so its difference from the gap at rest is noisy. A gap is at Γ. It passes over one filled level for every 20 anions, and up to as many empty ones that are spread over fewer than ten atoms. The optical permittivity is from r²SCAN in VASP.", "check_against_measurements": {"summary": "Barriers for holes were compared with 18 photoemission values from three groups, mostly of simple oxides on GaN. A change of insulator within one group's values was 0.63 eV off, against 1.03 eV for predicting no change, but among the metal oxides alone it was hardly better than predicting no change. Barriers for electrons failed the same check (1.6 eV off, no better than no change), and oxynitrides, the interface's own dipole and the other properties are unchecked.", "properties": {"barrier for holes": {"bar": "missed, with an error in a change of 0.63 eV, where 0.5 was allowed and predicting no change gives 1.03", "least_change_taken_as_resolved": "0.65 eV"}}, "failed": {"barrier for electrons": "an error in a change of 1.63 eV, against a bar of 0.50 and 1.60 for predicting no change"}}, "known_limit": "Against 12 measured cases on GaN and SiC, ten of this method's conduction edges were within about 0.8 eV, as often high as low. MgO's was about 3 eV too low, and that of an oxide of Al and Ti 1.5 eV too high. So a change in the barrier for electrons between insulators was no better than predicting none.", "caveats": ["By our own rule, a cell is partly crystallised if its cations' strongest Bragg peak is over half a perfect crystal's. Glassy ones have 0.15 to 0.4 of it, and some lie between.", "The hybrid's gaps of these glasses can miss those of real films by about 2 eV either way. Silica's is 9.9 eV against a measured 8.9 (Afanas'ev and Stesmans, 2000), and MgO's barriers on GaN are 2.3 eV for holes and 0.1 for electrons, against a measured 1.2 and 2.8 (Supardan and colleagues, 2019)."], "quench_ps": 13.8, "partly_crystallised": false, "density_g_cm3": 2.33, "optical_permittivity_zz": 2.257, "gap_ev": {"r2scan": 4.814, "hse06": 5.888, "dielectric_dependent_pbe0": 8.537, "dielectric_dependent_pbe0_with_vibrations": 8.418}, "cations": {"Ca": {"anions_around": 5.25, "median_bond_angstrom": 2.336}, "Si": {"anions_around": 4.0, "median_bond_angstrom": 1.624}}, "largest_force_left_ev_angstrom": 0.027, "structure_from_learned_potential": {"lattice_angstrom": [[11.891, 0.0, 0.0], [0.0, 11.891, 0.0], [0.0, 0.0, 11.891]], "sites_fractional": [["O", 0.0806, 0.3625, 0.9191], ["O", 0.4911, 0.9577, 0.3745], ["O", 0.6422, 0.0223, 0.0677], ["Si", 0.9276, 0.7298, 0.5902], ["O", 0.4139, 0.5884, 0.7086], ["Si", 0.1408, 0.2437, 0.9], ["Si", 0.8065, 0.5341, 0.0287], ["O", 0.2693, 0.6264, 0.0232], ["Si", 0.1959, 0.1851, 0.15], ["O", 0.9391, 0.7783, 0.7142], ["O", 0.0766, 0.9375, 0.7642], ["O", 0.7083, 0.6198, 0.9895], ["O", 0.663, 0.235, 0.152], ["O", 0.6215, 0.4932, 0.7172], ["O", 0.8431, 0.5671, 0.158], ["Si", 0.5676, 0.8467, 0.3503], ["Si", 0.525, 0.0889, 0.3413], ["Si", 0.642, 0.7214, 0.9292], ["O", 0.5605, 0.9443, 0.7706], ["Si", 0.2874, 0.0646, 0.5939], ["O", 0.4671, 0.7528, 0.3431], ["Ca", 0.9291, 0.3976, 0.8202], ["Si", 0.4993, 0.1899, 0.8683], ["Si", 0.4559, 0.6375, 0.2675], ["O", 0.0741, 0.8996, 0.3154], ["O", 0.775, 0.2327, 0.5746], ["O", 0.949, 0.2816, 0.3748], ["O", 0.0149, 0.6248, 0.5777], ["Si", 0.3344, 0.2822, 0.7179], ["O", 0.9695, 0.0928, 0.2597], ["O", 0.6491, 0.1167, 0.3723], ["O", 0.5891, 0.7027, 0.6358], ["Ca", 0.3098, 0.7053, 0.8515], ["O", 0.1217, 0.4929, 0.4369], ["O", 0.9703, 0.321, 0.6499], ["O", 0.2319, 0.2896, 0.3955], ["Si", 0.4245, 0.9608, 0.7882], ["O", 0.6519, 0.8102, 0.4486], ["Ca", 0.7484, 0.2657, 0.3912], ["O", 0.977, 0.7249, 0.0866], ["O", 0.2704, 0.8033, 0.1751], ["Ca", 0.2925, 0.8909, 0.341], ["O", 0.3725, 0.8676, 0.8639], ["O", 0.5996, 0.8114, 0.0216], ["O", 0.2385, 0.604, 0.588], ["Si", 0.3455, 0.5228, 0.6097], ["Si", 0.0551, 0.9956, 0.219], ["Si", 0.7532, 0.1469, 0.856], ["Ca", 0.6196, 0.325, 0.6451], ["O", 0.4188, 0.3751, 0.3223], ["O", 0.635, 0.8651, 0.2339], ["O", 0.5119, 0.199, 0.0031], ["Si", 0.6911, 0.9111, 0.7719], ["O", 0.3107, 0.2354, 0.2013], ["Si", 0.5028, 0.4454, 0.4046], ["Si", 0.3168, 0.6868, 0.1332], ["O", 0.9602, 0.8211, 0.492], ["O", 0.3598, 0.9741, 0.6679], ["O", 0.7994, 0.6911, 0.5666], ["O", 0.9441, 0.8546, 0.9156], ["O", 0.5433, 0.6649, 0.8527], ["O", 0.496, 0.0977, 0.2057], ["O", 0.0937, 0.2662, 0.1972], ["O", 0.6031, 0.3762, 0.4584], ["Si", 0.7724, 0.2772, 0.0817], ["Ca", 0.088, 0.3163, 0.5033], ["O", 0.268, 0.0188, 0.4719], ["O", 0.46, 0.6746, 0.1363], ["O", 0.9076, 0.5375, 0.9407], ["O", 0.8742, 0.2732, 0.1698], ["O", 0.8305, 0.2325, 0.7835], ["Si", 0.6692, 0.8926, 0.1047], ["O", 0.7648, 0.016, 0.8244], ["Ca", 0.0909, 0.5754, 0.9804], ["O", 0.9539, 0.7046, 0.3037], ["Si", 0.3456, 0.2591, 0.3349], ["O", 0.0659, 0.5488, 0.1751], ["O", 0.3042, 0.4013, 0.6571], ["Si", 0.9614, 0.6312, 0.1879], ["O", 0.7174, 0.7974, 0.8433], ["O", 0.1155, 0.7238, 0.8449], ["O", 0.627, 0.1857, 0.8184], ["O", 0.1432, 0.721, 0.4234], ["Si", 0.9302, 0.8475, 0.0483], ["O", 0.2429, 0.2594, 0.8119], ["O", 0.1648, 0.1006, 0.6488], ["Si", 0.1294, 0.6069, 0.5041], ["O", 0.424, 0.5044, 0.5018], ["Si", 0.577, 0.1368, 0.1066], ["O", 0.7868, 0.1841, 0.9822], ["O", 0.3515, 0.1893, 0.6204], ["O", 0.4271, 0.1684, 0.393], ["O", 0.4182, 0.087, 0.8442], ["O", 0.7242, 0.8839, 0.6426], ["Si", 0.0619, 0.0673, 0.7297], ["Si", 0.5526, 0.6057, 0.7271], ["Si", 0.0298, 0.7876, 0.3805], ["Si", 0.8826, 0.218, 0.6528], ["O", 0.3212, 0.6006, 0.2574], ["Ca", 0.1956, 0.4518, 0.2722], ["O", 0.1763, 0.0571, 0.1978], ["O", 0.9478, 0.0967, 0.6572], ["O", 0.009, 0.942, 0.1054], ["O", 0.5419, 0.548, 0.3208], ["O", 0.194, 0.1903, 0.0154], ["Si", 0.6888, 0.7711, 0.5734], ["Si", 0.0262, 0.8188, 0.8119], ["O", 0.454, 0.2947, 0.7886], ["O", 0.7591, 0.4023, 0.0298], ["Si", 0.973, 0.2303, 0.2545], ["O", 0.8025, 0.8689, 0.0897], ["O", 0.0602, 0.1475, 0.8423]]}, "structure_after_r2scan": {"lattice_angstrom": [[12.226, 0.153, -0.187], [0.153, 11.606, 0.108], [-0.187, 0.108, 11.916]], "sites_fractional": [["O", 0.0907, 0.3826, 0.9035], ["O", 0.4918, 0.9507, 0.3592], ["O", 0.639, 0.0249, 0.0733], ["Si", 0.9318, 0.7375, 0.5872], ["O", 0.4226, 0.594, 0.7054], ["Si", 0.1482, 0.2582, 0.8948], ["Si", 0.8105, 0.5311, 0.0307], ["O", 0.2635, 0.6331, 0.0182], ["Si", 0.189, 0.1901, 0.1506], ["O", 0.943, 0.7967, 0.7062], ["O", 0.0824, 0.9448, 0.7793], ["O", 0.7153, 0.6245, 0.9976], ["O", 0.6758, 0.234, 0.1582], ["O", 0.6219, 0.4832, 0.7171], ["O", 0.8523, 0.5581, 0.1601], ["Si", 0.5708, 0.8377, 0.3424], ["Si", 0.5219, 0.0879, 0.3414], ["Si", 0.6459, 0.7212, 0.9271], ["O", 0.56, 0.9408, 0.7683], ["Si", 0.2845, 0.0595, 0.6026], ["O", 0.4763, 0.7411, 0.3364], ["Ca", 0.9296, 0.4037, 0.8143], ["Si", 0.5061, 0.1922, 0.8725], ["Si", 0.4542, 0.6297, 0.2575], ["O", 0.0759, 0.8963, 0.3085], ["O", 0.772, 0.2264, 0.5741], ["O", 0.9413, 0.2879, 0.3697], ["O", 0.0213, 0.6304, 0.5836], ["Si", 0.3376, 0.283, 0.7178], ["O", 0.9719, 0.095, 0.2621], ["O", 0.6409, 0.1131, 0.382], ["O", 0.5997, 0.6975, 0.634], ["Ca", 0.2996, 0.7078, 0.8448], ["O", 0.128, 0.4894, 0.4502], ["O", 0.9593, 0.3248, 0.6455], ["O", 0.2186, 0.2687, 0.4043], ["Si", 0.4306, 0.9556, 0.8011], ["O", 0.6535, 0.8049, 0.4455], ["Ca", 0.7415, 0.2614, 0.392], ["O", 0.9725, 0.7242, 0.0855], ["O", 0.2728, 0.8114, 0.1713], ["Ca", 0.2934, 0.8921, 0.339], ["O", 0.3882, 0.8562, 0.8768], ["O", 0.6012, 0.8144, 0.0148], ["O", 0.2422, 0.6121, 0.5949], ["Si", 0.3518, 0.5303, 0.6085], ["Si", 0.0518, 0.9968, 0.2135], ["Si", 0.7528, 0.1471, 0.8545], ["Ca", 0.6179, 0.3141, 0.6452], ["O", 0.392, 0.3718, 0.3416], ["O", 0.6396, 0.8541, 0.2298], ["O", 0.5241, 0.2156, 0.0047], ["Si", 0.6887, 0.91, 0.7682], ["O", 0.3003, 0.2327, 0.21], ["Si", 0.4895, 0.4391, 0.407], ["Si", 0.3147, 0.692, 0.1267], ["O", 0.9599, 0.825, 0.4833], ["O", 0.3518, 0.9705, 0.6885], ["O", 0.8076, 0.694, 0.5686], ["O", 0.9394, 0.8569, 0.9123], ["O", 0.5545, 0.6589, 0.8507], ["O", 0.4994, 0.1166, 0.2068], ["O", 0.09, 0.2715, 0.1999], ["O", 0.5872, 0.3632, 0.4614], ["Si", 0.7747, 0.2755, 0.0792], ["Ca", 0.0771, 0.3102, 0.504], ["O", 0.2711, 0.005, 0.4836], ["O", 0.4539, 0.6733, 0.1278], ["O", 0.9071, 0.5332, 0.9442], ["O", 0.883, 0.2757, 0.1561], ["O", 0.8285, 0.2332, 0.7834], ["Si", 0.6696, 0.8902, 0.1024], ["O", 0.762, 0.0142, 0.8207], ["Ca", 0.09, 0.5752, 0.9804], ["O", 0.9571, 0.7007, 0.3023], ["Si", 0.3307, 0.2479, 0.3459], ["O", 0.0708, 0.5471, 0.1763], ["O", 0.3142, 0.4048, 0.652], ["Si", 0.9646, 0.6271, 0.1873], ["O", 0.7202, 0.7937, 0.8409], ["O", 0.1092, 0.7229, 0.8442], ["O", 0.6278, 0.1872, 0.8186], ["O", 0.1417, 0.7193, 0.4252], ["Si", 0.924, 0.8498, 0.0444], ["O", 0.2505, 0.2639, 0.8122], ["O", 0.1625, 0.1021, 0.6474], ["Si", 0.1322, 0.608, 0.5129], ["O", 0.4239, 0.5185, 0.4984], ["Si", 0.5825, 0.1453, 0.1112], ["O", 0.7842, 0.1791, 0.9822], ["O", 0.3483, 0.1845, 0.6251], ["O", 0.4192, 0.1549, 0.3961], ["O", 0.4318, 0.0827, 0.8604], ["O", 0.7185, 0.8867, 0.6391], ["Si", 0.0659, 0.0747, 0.7324], ["Si", 0.5586, 0.6021, 0.7259], ["Si", 0.0302, 0.7866, 0.3771], ["Si", 0.8784, 0.2182, 0.6536], ["O", 0.3216, 0.6011, 0.2498], ["Ca", 0.198, 0.4545, 0.2831], ["O", 0.1683, 0.0564, 0.1894], ["O", 0.9504, 0.0973, 0.6611], ["O", 0.998, 0.9474, 0.1016], ["O", 0.5317, 0.5266, 0.3086], ["O", 0.192, 0.2062, 0.0168], ["Si", 0.6929, 0.769, 0.5722], ["Si", 0.0234, 0.8251, 0.813], ["O", 0.455, 0.2943, 0.7877], ["O", 0.7544, 0.403, 0.0265], ["Si", 0.9723, 0.2357, 0.2528], ["O", 0.7997, 0.8693, 0.0846], ["O", 0.0665, 0.1645, 0.8372]]}, "run_times": ["r²SCAN and HSE06 on the channel's crystal in our DFT code (8 atoms): 8 s on 16 vCPUs (Intel Xeon).", "melt, quench and vibrations of the glass with PET-MAD, 6 runs (112 atoms): 963 to 2,879 s each on 4 vCPUs (AMD EPYC, Intel Xeon).", "r²SCAN relaxation of the glass in our DFT code, 6 runs (112 atoms): 143 to 340 s each on 16 vCPUs (AMD EPYC).", "levels of the glass in our DFT code, once with HSE06 and twice with dielectric-dependent PBE0, 6 runs (112 atoms): 212 to 683 s each on 16 vCPUs (AMD EPYC, Intel Xeon).", "melt and quench of the insulator on the channel with PET-MAD, 10 runs (292 atoms): 801 to 4,091 s each on 16 vCPUs (AMD EPYC, Intel Xeon).", "r²SCAN relaxation of the stack in our DFT code, 10 runs (388 atoms): 167 to 301 s each on 16 vCPUs (AMD EPYC)."]}